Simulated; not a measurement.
{"material": "amorphous Hf₀.₇Tb₀.₃O₁.₈₅ on GaN", "family": "amorphous insulators on GaN and silicon carbide", "design": {"channel": "GaN", "host": "Hf", "guest": "Tb", "share": 0.3, "nitrogen": 0}, "what": "one periodic stack of amorphous Hf₀.₇Tb₀.₃O₁.₈₅ and GaN(0001), with two interfaces", "formula": "Ga120Hf28Tb12H18N120O83", "method": "Quenched from the melt with the learned potential PET-MAD, and partly relaxed in r²SCAN (our DFT code) with the channel's inner planes held. The barriers use this stack's line-up, HSE06 edges for the channel, and dielectric-dependent PBE0 edges for the vibrating glass. The channel is two mirrored halves, whose backs are capped with hydrogen and face each other across a gap.", "check_against_measurements": {"summary": "Barriers for holes were compared with 18 photoemission values from three groups, mostly of simple oxides on GaN. A change of insulator within one group's values was 0.63 eV off, against 1.03 eV for predicting no change, but among the metal oxides alone it was hardly better than predicting no change. Barriers for electrons failed the same check (1.6 eV off, no better than no change), and oxynitrides, the interface's own dipole and the other properties are unchecked.", "properties": {"barrier for holes": {"bar": "missed, with an error in a change of 0.63 eV, where 0.5 was allowed and predicting no change gives 1.03", "least_change_taken_as_resolved": "0.65 eV"}}, "failed": {"barrier for electrons": "an error in a change of 1.63 eV, against a bar of 0.50 and 1.60 for predicting no change"}}, "known_limit": "Against 12 measured cases on GaN and SiC, ten of this method's conduction edges were within about 0.8 eV, as often high as low. MgO's was about 3 eV too low, and that of an oxide of Al and Ti 1.5 eV too high. So a change in the barrier for electrons between insulators was no better than predicting none. Where our DFT code holds a lanthanide's 4f shell in the core, it uses pslibrary's PAW files with an added f projector. That projector was set by agreement with VASP, so a repeat in VASP isn't wholly independent.", "caveats": ["The learned potential treated Tb as Y. DFT has Tb with its 4f shell in the core, so the edges leave out any 4f levels.", "By our own rule, a cell is partly crystallised if its cations' strongest Bragg peak is over half a perfect crystal's. Glassy ones have 0.15 to 0.4 of it, and some lie between.", "The hybrid's gaps of these glasses can miss those of real films by about 2 eV either way. Silica's is 9.9 eV against a measured 8.9 (Afanas'ev and Stesmans, 2000), and MgO's barriers on GaN are 2.3 eV for holes and 0.1 for electrons, against a measured 1.2 and 2.8 (Supardan and colleagues, 2019)."], "against_photoemission": "This very pair wasn't compared. In the check's HfO₂ on GaN, the barrier for holes is 0.31 eV above the median of 2 series of measurements (whose values span 1.3 eV). This design may miss by another amount.", "quench_ps": 13.8, "partly_crystallised": false, "strongest_bragg_peak_of_the_cations": 0.476, "barriers_ev": {"electrons": 1.367, "holes": 1.532}, "r2scan_gap_at_one_k_point_ev": 2.203, "largest_force_left_ev_angstrom": 0.12, "structure_from_learned_potential": {"lattice_angstrom": [[9.567, 5.524, 0.0], [-9.567, 5.524, 0.0], [0.0, 0.0, 47.258]], "sites_fractional": [["Ga", 0.005, 0.504, 0.5919], ["Ga", 0.1628, 0.8337, 0.5935], ["Ga", 0.9965, 0.9971, 0.5922], ["Ga", 0.1652, 0.3328, 0.5914], ["Ga", 0.3352, 0.6696, 0.5944], ["Ga", 0.3301, 0.1678, 0.5938], ["Ga", 0.501, 0.5066, 0.5951], ["Ga", 0.6708, 0.8434, 0.5945], ["Ga", 0.5002, 0.0017, 0.5951], ["Ga", 0.6607, 0.3316, 0.5937], ["Ga", 0.8324, 0.6613, 0.5925], ["Ga", 0.833, 0.1759, 0.5923], ["N", 0.1708, 0.6722, 0.5799], ["N", 0.3323, 0.0016, 0.5809], ["N", 0.1641, 0.1652, 0.5797], ["N", 0.3333, 0.502, 0.5802], ["N", 0.5004, 0.8355, 0.5808], ["N", 0.4955, 0.3366, 0.5806], ["N", 0.6689, 0.6727, 0.5812], ["N", 0.8348, 0.0072, 0.5799], ["N", 0.6614, 0.1663, 0.5796], ["N", 0.8324, 0.4946, 0.5795], ["N", 0.9971, 0.8314, 0.5791], ["N", 0.0017, 0.3364, 0.5787], ["Ga", 0.1678, 0.6678, 0.5387], ["Ga", 0.3337, 0.0003, 0.5393], ["Ga", 0.1667, 0.1663, 0.5384], ["Ga", 0.3341, 0.5008, 0.5389], ["Ga", 0.5, 0.8338, 0.5393], ["Ga", 0.4993, 0.3339, 0.5392], ["Ga", 0.6668, 0.6676, 0.5393], ["Ga", 0.8332, 0.0007, 0.5387], ["Ga", 0.6653, 0.1664, 0.5387], ["Ga", 0.8329, 0.4988, 0.5385], ["Ga", 0.9999, 0.8329, 0.5383], ["Ga", 1.0, 0.3335, 0.538], ["N", 0.0, 0.5, 0.5252], ["N", 0.1667, 0.8333, 0.5252], ["N", 0.0, 0.0, 0.5252], ["N", 0.1667, 0.3333, 0.5252], ["N", 0.3333, 0.6667, 0.5252], ["N", 0.3333, 0.1667, 0.5252], ["N", 0.5, 0.5, 0.5252], ["N", 0.6667, 0.8333, 0.5252], ["N", 0.5, 0.0, 0.5252], ["N", 0.6667, 0.3333, 0.5252], ["N", 0.8333, 0.6667, 0.5252], ["N", 0.8333, 0.1667, 0.5252], ["Ga", 0.0, 0.5, 0.4838], ["Ga", 0.1667, 0.8333, 0.4838], ["Ga", 0.0, 0.0, 0.4838], ["Ga", 0.1667, 0.3333, 0.4838], ["Ga", 0.3333, 0.6667, 0.4838], ["Ga", 0.3333, 0.1667, 0.4838], ["Ga", 0.5, 0.5, 0.4838], ["Ga", 0.6667, 0.8333, 0.4838], ["Ga", 0.5, 0.0, 0.4838], ["Ga", 0.6667, 0.3333, 0.4838], ["Ga", 0.8333, 0.6667, 0.4838], ["Ga", 0.8333, 0.1667, 0.4838], ["N", 0.1667, 0.6667, 0.4703], ["N", 0.3333, 1.0, 0.4703], ["N", 0.1667, 0.1667, 0.4703], ["N", 0.3333, 0.5, 0.4703], ["N", 0.5, 0.8333, 0.4703], ["N", 0.5, 0.3333, 0.4703], ["N", 0.6667, 0.6667, 0.4703], ["N", 0.8333, 1.0, 0.4703], ["N", 0.6667, 0.1667, 0.4703], ["N", 0.8333, 0.5, 0.4703], ["N", 0.0, 0.8333, 0.4703], ["N", 1.0, 0.3333, 0.4703], ["Ga", 0.1667, 0.6667, 0.4288], ["Ga", 0.3333, 1.0, 0.4288], ["Ga", 0.1667, 0.1667, 0.4288], ["Ga", 0.3333, 0.5, 0.4288], ["Ga", 0.5, 0.8333, 0.4288], ["Ga", 0.5, 0.3333, 0.4288], ["Ga", 0.6667, 0.6667, 0.4288], ["Ga", 0.8333, 1.0, 0.4288], ["Ga", 0.6667, 0.1667, 0.4288], ["Ga", 0.8333, 0.5, 0.4288], ["Ga", 0.0, 0.8333, 0.4288], ["Ga", 1.0, 0.3333, 0.4288], ["N", 0.0, 0.5, 0.4153], ["N", 0.1667, 0.8333, 0.4153], ["N", 0.0, 0.0, 0.4153], ["N", 0.1667, 0.3333, 0.4153], ["N", 0.3333, 0.6667, 0.4153], ["N", 0.3333, 0.1667, 0.4153], ["N", 0.5, 0.5, 0.4153], ["N", 0.6667, 0.8333, 0.4153], ["N", 0.5, 0.0, 0.4153], ["N", 0.6667, 0.3333, 0.4153], ["N", 0.8333, 0.6667, 0.4153], ["N", 0.8333, 0.1667, 0.4153], ["Ga", 0.0, 0.5, 0.3739], ["Ga", 0.1667, 0.8333, 0.3739], ["Ga", 0.0, 0.0, 0.3739], ["Ga", 0.1667, 0.3333, 0.3739], ["Ga", 0.3333, 0.6667, 0.3739], ["Ga", 0.3333, 0.1667, 0.3739], ["Ga", 0.5, 0.5, 0.3739], ["Ga", 0.6667, 0.8333, 0.3739], ["Ga", 0.5, 0.0, 0.3739], ["Ga", 0.6667, 0.3333, 0.3739], ["Ga", 0.8333, 0.6667, 0.3739], ["Ga", 0.8333, 0.1667, 0.3739], ["N", 0.1667, 0.6667, 0.3603], ["N", 0.3333, 1.0, 0.3603], ["N", 0.1667, 0.1667, 0.3603], ["N", 0.3333, 0.5, 0.3603], ["N", 0.5, 0.8333, 0.3603], ["N", 0.5, 0.3333, 0.3603], ["N", 0.6667, 0.6667, 0.3603], ["N", 0.8333, 1.0, 0.3603], ["N", 0.6667, 0.1667, 0.3603], ["N", 0.8333, 0.5, 0.3603], ["N", 0.0, 0.8333, 0.3603], ["N", 1.0, 0.3333, 0.3603], ["H", 0.3333, 1.0, 0.3388], ["H", 0.1667, 0.1667, 0.3388], ["H", 0.3333, 0.5, 0.3388], ["H", 0.5, 0.8333, 0.3388], ["H", 0.6667, 0.6667, 0.3388], ["H", 0.6667, 0.1667, 0.3388], ["H", 0.8333, 0.5, 0.3388], ["H", 0.0, 0.8333, 0.3388], ["H", 1.0, 0.3333, 0.3388], ["Ga", 0.0005, 0.4989, 0.0008], ["Ga", 0.1681, 0.8314, 0.9988], ["Ga", 0.0044, 0.0002, 0.0008], ["Ga", 0.1704, 0.3321, 0.0012], ["Ga", 0.3331, 0.6657, 0.0], ["Ga", 0.3331, 0.1621, 0.9983], ["Ga", 0.5022, 0.4998, 0.9985], ["Ga", 0.6663, 0.8337, 0.0005], ["Ga", 0.5034, 0.0014, 0.999], ["Ga", 0.6705, 0.3339, 0.0001], ["Ga", 0.8358, 0.6692, 0.9998], ["Ga", 0.8411, 0.1661, 0.0015], ["N", 0.1681, 0.6674, 0.0137], ["N", 0.336, 0.9993, 0.0127], ["N", 0.1698, 0.1652, 0.0137], ["N", 0.3379, 0.5007, 0.0137], ["N", 0.5001, 0.8337, 0.0131], ["N", 0.5002, 0.3309, 0.012], ["N", 0.6665, 0.6656, 0.0131], ["N", 0.8358, 0.9964, 0.014], ["N", 0.6714, 0.1679, 0.0137], ["N", 0.8342, 0.5022, 0.0133], ["N", 0.0023, 0.8325, 0.0137], ["N", 0.0047, 0.3335, 0.0146], ["Ga", 0.1671, 0.6673, 0.0547], ["Ga", 0.3337, 0.0, 0.0542], ["Ga", 0.1674, 0.1665, 0.055], ["Ga", 0.3345, 0.5005, 0.0548], ["Ga", 0.4999, 0.8336, 0.0546], ["Ga", 0.4997, 0.3329, 0.0541], ["Ga", 0.6664, 0.6661, 0.0546], ["Ga", 0.8337, 0.9993, 0.0552], ["Ga", 0.667, 0.1667, 0.0548], ["Ga", 0.8335, 0.5005, 0.0548], ["Ga", 0.0005, 0.833, 0.0548], ["Ga", 0.0008, 0.3335, 0.0554], ["N", 0.0, 0.5, 0.0685], ["N", 0.1667, 0.8333, 0.0685], ["N", 0.0, 0.0, 0.0685], ["N", 0.1667, 0.3333, 0.0685], ["N", 0.3333, 0.6667, 0.0685], ["N", 0.3333, 0.1667, 0.0685], ["N", 0.5, 0.5, 0.0685], ["N", 0.6667, 0.8333, 0.0685], ["N", 0.5, 0.0, 0.0685], ["N", 0.6667, 0.3333, 0.0685], ["N", 0.8333, 0.6667, 0.0685], ["N", 0.8333, 0.1667, 0.0685], ["Ga", 0.0, 0.5, 0.1099], ["Ga", 0.1667, 0.8333, 0.1099], ["Ga", 0.0, 0.0, 0.1099], ["Ga", 0.1667, 0.3333, 0.1099], ["Ga", 0.3333, 0.6667, 0.1099], ["Ga", 0.3333, 0.1667, 0.1099], ["Ga", 0.5, 0.5, 0.1099], ["Ga", 0.6667, 0.8333, 0.1099], ["Ga", 0.5, 0.0, 0.1099], ["Ga", 0.6667, 0.3333, 0.1099], ["Ga", 0.8333, 0.6667, 0.1099], ["Ga", 0.8333, 0.1667, 0.1099], ["N", 0.1667, 0.6667, 0.1235], ["N", 0.3333, 1.0, 0.1235], ["N", 0.1667, 0.1667, 0.1235], ["N", 0.3333, 0.5, 0.1235], ["N", 0.5, 0.8333, 0.1235], ["N", 0.5, 0.3333, 0.1235], ["N", 0.6667, 0.6667, 0.1235], ["N", 0.8333, 1.0, 0.1235], ["N", 0.6667, 0.1667, 0.1235], ["N", 0.8333, 0.5, 0.1235], ["N", 0.0, 0.8333, 0.1235], ["N", 1.0, 0.3333, 0.1235], ["Ga", 0.1667, 0.6667, 0.1649], ["Ga", 0.3333, 1.0, 0.1649], ["Ga", 0.1667, 0.1667, 0.1649], ["Ga", 0.3333, 0.5, 0.1649], ["Ga", 0.5, 0.8333, 0.1649], ["Ga", 0.5, 0.3333, 0.1649], ["Ga", 0.6667, 0.6667, 0.1649], ["Ga", 0.8333, 1.0, 0.1649], ["Ga", 0.6667, 0.1667, 0.1649], ["Ga", 0.8333, 0.5, 0.1649], ["Ga", 0.0, 0.8333, 0.1649], ["Ga", 1.0, 0.3333, 0.1649], ["N", 0.0, 0.5, 0.1784], ["N", 0.1667, 0.8333, 0.1784], ["N", 0.0, 0.0, 0.1784], ["N", 0.1667, 0.3333, 0.1784], ["N", 0.3333, 0.6667, 0.1784], ["N", 0.3333, 0.1667, 0.1784], ["N", 0.5, 0.5, 0.1784], ["N", 0.6667, 0.8333, 0.1784], ["N", 0.5, 0.0, 0.1784], ["N", 0.6667, 0.3333, 0.1784], ["N", 0.8333, 0.6667, 0.1784], ["N", 0.8333, 0.1667, 0.1784], ["Ga", 0.0, 0.5, 0.2198], ["Ga", 0.1667, 0.8333, 0.2198], ["Ga", 0.0, 0.0, 0.2198], ["Ga", 0.1667, 0.3333, 0.2198], ["Ga", 0.3333, 0.6667, 0.2198], ["Ga", 0.3333, 0.1667, 0.2198], ["Ga", 0.5, 0.5, 0.2198], ["Ga", 0.6667, 0.8333, 0.2198], ["Ga", 0.5, 0.0, 0.2198], ["Ga", 0.6667, 0.3333, 0.2198], ["Ga", 0.8333, 0.6667, 0.2198], ["Ga", 0.8333, 0.1667, 0.2198], ["N", 0.1667, 0.6667, 0.2334], ["N", 0.3333, 1.0, 0.2334], ["N", 0.1667, 0.1667, 0.2334], ["N", 0.3333, 0.5, 0.2334], ["N", 0.5, 0.8333, 0.2334], ["N", 0.5, 0.3333, 0.2334], ["N", 0.6667, 0.6667, 0.2334], ["N", 0.8333, 1.0, 0.2334], ["N", 0.6667, 0.1667, 0.2334], ["N", 0.8333, 0.5, 0.2334], ["N", 0.0, 0.8333, 0.2334], ["N", 1.0, 0.3333, 0.2334], ["H", 0.3333, 1.0, 0.255], ["H", 0.1667, 0.1667, 0.255], ["H", 0.3333, 0.5, 0.255], ["H", 0.5, 0.8333, 0.255], ["H", 0.6667, 0.6667, 0.255], ["H", 0.6667, 0.1667, 0.255], ["H", 0.8333, 0.5, 0.255], ["H", 0.0, 0.8333, 0.255], ["H", 1.0, 0.3333, 0.255], ["O", 0.009, 0.9908, 0.9609], ["O", 0.9012, 0.1161, 0.7923], ["O", 0.4119, 0.1449, 0.6855], ["Tb", 0.9526, 0.3069, 0.8175], ["Hf", 0.0525, 0.9552, 0.8218], ["Tb", 0.4766, 0.1571, 0.8899], ["O", 0.6813, 0.4148, 0.688], ["O", 0.0996, 0.8335, 0.7335], ["Hf", 0.9403, 0.3027, 0.7179], ["O", 0.7681, 0.2127, 0.687], ["O", 0.4636, 0.9742, 0.861], ["O", 0.2832, 0.9577, 0.9031], ["Hf", 0.1953, 0.5196, 0.7657], ["Hf", 0.0193, 0.1667, 0.889], ["O", 0.9937, 0.0274, 0.856], ["O", 0.0374, 0.4931, 0.7403], ["O", 0.9522, 0.128, 0.6752], ["Hf", 0.739, 0.9215, 0.7259], ["O", 0.2848, 0.7289, 0.755], ["O", 0.3091, 0.1537, 0.9584], ["O", 0.0169, 0.3317, 0.912], ["O", 0.8469, 0.4642, 0.9023], ["O", 0.8273, 0.0104, 0.9027], ["O", 0.5377, 0.5445, 0.6966], ["Hf", 0.0678, 0.1732, 0.7658], ["O", 0.2253, 0.1493, 0.7419], ["O", 0.323, 0.482, 0.916], ["Hf", 0.8357, 0.8498, 0.9404], ["Hf", 0.7651, 0.0633, 0.6592], ["Hf", 0.7497, 0.6104, 0.7053], ["O", 0.508, 0.5269, 0.6341], ["O", 0.9932, 0.9819, 0.6314], ["O", 0.5552, 0.3208, 0.7461], ["Tb", 0.7131, 0.5013, 0.9299], ["O", 0.1925, 0.3407, 0.9622], ["O", 0.8457, 0.1555, 0.9629], ["Hf", 0.1618, 0.98, 0.935], ["Hf", 0.3265, 0.9865, 0.6547], ["Hf", 0.18, 0.4891, 0.6534], ["O", 0.7849, 0.7757, 0.7348], ["O", 0.6889, 0.3352, 0.9604], ["O", 0.1677, 0.8493, 0.9604], ["Hf", 0.3417, 0.331, 0.9348], ["Tb", 0.1302, 0.6721, 0.7106], ["Hf", 0.4355, 0.9114, 0.7678], ["O", 0.5283, 0.9146, 0.8057], ["O", 0.0295, 0.445, 0.6845], ["O", 0.9432, 0.6532, 0.6853], ["O", 0.7242, 0.5955, 0.8572], ["O", 0.642, 0.9103, 0.6898], ["O", 0.1554, 0.3213, 0.6313], ["O", 0.0085, 0.4887, 0.9629], ["O", 0.7033, 0.8422, 0.8553], ["Tb", 0.8398, 0.4225, 0.6562], ["Tb", 0.4918, 0.3541, 0.66], ["O", 0.5316, 0.0267, 0.9606], ["O", 0.7811, 0.761, 0.6756], ["Hf", 0.7106, 0.4471, 0.8335], ["O", 0.4864, 0.9993, 0.6343], ["O", 0.1718, 0.6721, 0.857], ["O", 0.1269, 0.9904, 0.6793], ["O", 0.154, 0.8451, 0.6329], ["Tb", 0.5436, 0.7068, 0.662], ["Tb", 0.5965, 0.2068, 0.7133], ["O", 0.1346, 0.336, 0.7328], ["Hf", 0.6531, 0.9701, 0.8788], ["Tb", 0.9353, 0.7504, 0.7662], ["Tb", 0.4949, 0.6749, 0.9328], ["Hf", 0.9616, 0.8025, 0.6559], ["O", 0.8852, 0.8663, 0.7982], ["O", 0.1133, 0.8295, 0.7996], ["O", 0.9921, 0.7872, 0.8494], ["O", 0.6077, 0.9162, 0.7533], ["O", 0.7352, 0.276, 0.8041], ["O", 0.7338, 0.0901, 0.8424], ["Hf", 0.7013, 0.173, 0.9446], ["Tb", 0.7319, 0.9307, 0.8114], ["O", 0.1659, 0.6214, 0.909], ["O", 0.6667, 0.8301, 0.9607], ["O", 0.8235, 0.2104, 0.6302], ["O", 0.2763, 0.8638, 0.6885], ["O", 0.6446, 0.3384, 0.6321], ["O", 0.504, 0.3367, 0.9125], ["Hf", 0.0056, 0.4705, 0.8838], ["O", 0.1835, 0.172, 0.9091], ["O", 0.0268, 0.3096, 0.8602], ["O", 0.8178, 0.56, 0.7414], ["O", 0.3101, 0.1589, 0.634], ["O", 0.8572, 0.5698, 0.7988], ["O", 0.0388, 0.5094, 0.6307], ["O", 0.9067, 0.1047, 0.7338], ["O", 0.5068, 0.4943, 0.9584], ["Hf", 0.1258, 0.1509, 0.6575], ["O", 0.1036, 0.5433, 0.8012], ["O", 0.3387, 0.6535, 0.634], ["O", 0.8274, 0.6849, 0.9603], ["O", 0.4318, 0.0742, 0.7931], ["O", 0.4805, 0.8072, 0.8981], ["O", 0.7797, 0.2796, 0.7428], ["Hf", 0.7307, 0.3993, 0.7694], ["O", 0.1716, 0.1203, 0.7969], ["Tb", 0.3913, 0.2357, 0.7786], ["Hf", 0.3399, 0.4557, 0.7136], ["Hf", 0.2444, 0.0112, 0.7167], ["O", 0.679, 0.8844, 0.6331], ["O", 0.2751, 0.3127, 0.6806], ["Hf", 0.2992, 0.7979, 0.8872], ["O", 0.4172, 0.0278, 0.7367], ["O", 0.3096, 0.5862, 0.6897], ["O", 0.1392, 0.3428, 0.7886], ["O", 0.651, 0.1287, 0.9031], ["O", 0.5842, 0.403, 0.799], ["O", 0.3754, 0.5273, 0.7525], ["O", 0.3265, 0.6484, 0.961], ["Hf", 0.0472, 0.6583, 0.8242], ["Hf", 0.5661, 0.1012, 0.825], ["O", 0.8608, 0.644, 0.6301], ["Hf", 0.8362, 0.7883, 0.874], ["Hf", 0.1531, 0.4816, 0.9414], ["O", 0.5624, 0.2562, 0.8493], ["O", 0.9799, 0.871, 0.9093], ["O", 0.9048, 0.4661, 0.845], ["O", 0.7051, 0.7015, 0.9106]]}, "structure_after_r2scan": {"lattice_angstrom": [[9.567, 5.524, 0.0], [-9.567, 5.524, 0.0], [0.0, 0.0, 47.258]], "sites_fractional": [["Ga", 0.0043, 0.5028, 0.5924], ["Ga", 0.1618, 0.833, 0.5937], ["Ga", 0.9946, 0.9955, 0.5926], ["Ga", 0.1634, 0.3309, 0.5915], ["Ga", 0.3337, 0.6675, 0.5948], ["Ga", 0.329, 0.1665, 0.594], ["Ga", 0.5, 0.5057, 0.5953], ["Ga", 0.6694, 0.8421, 0.5949], ["Ga", 0.4987, 0.0001, 0.5952], ["Ga", 0.6594, 0.3302, 0.594], ["Ga", 0.8314, 0.6603, 0.5929], ["Ga", 0.8316, 0.1745, 0.5927], ["N", 0.1698, 0.6712, 0.5803], ["N", 0.3313, 0.0007, 0.581], ["N", 0.1627, 0.1633, 0.5799], ["N", 0.3317, 0.5003, 0.5804], ["N", 0.4989, 0.8338, 0.5811], ["N", 0.4945, 0.3356, 0.5808], ["N", 0.668, 0.6718, 0.5813], ["N", 0.8335, 0.0062, 0.5802], ["N", 0.6604, 0.1651, 0.5798], ["N", 0.8317, 0.4939, 0.5798], ["N", 0.9961, 0.8305, 0.5794], ["N", 0.0003, 0.3353, 0.5789], ["Ga", 0.1678, 0.6677, 0.5389], ["Ga", 0.3336, 0.0002, 0.5393], ["Ga", 0.1665, 0.166, 0.5386], ["Ga", 0.3339, 0.5006, 0.539], ["Ga", 0.4998, 0.8336, 0.5394], ["Ga", 0.4992, 0.3339, 0.5393], ["Ga", 0.6668, 0.6676, 0.5395], ["Ga", 0.8331, 0.0007, 0.5389], ["Ga", 0.6652, 0.1663, 0.5389], ["Ga", 0.833, 0.4987, 0.5387], ["Ga", 0.9997, 0.8328, 0.5385], ["Ga", 0.9998, 0.3334, 0.5381], ["N", 0.0, 0.5, 0.5252], ["N", 0.1667, 0.8333, 0.5252], ["N", 0.0, 0.0, 0.5252], ["N", 0.1667, 0.3333, 0.5252], ["N", 0.3333, 0.6667, 0.5252], ["N", 0.3333, 0.1667, 0.5252], ["N", 0.5, 0.5, 0.5252], ["N", 0.6667, 0.8333, 0.5252], ["N", 0.5, 0.0, 0.5252], ["N", 0.6667, 0.3333, 0.5252], ["N", 0.8333, 0.6667, 0.5252], ["N", 0.8333, 0.1667, 0.5252], ["Ga", 0.0, 0.5, 0.4838], ["Ga", 0.1667, 0.8333, 0.4838], ["Ga", 0.0, 0.0, 0.4838], ["Ga", 0.1667, 0.3333, 0.4838], ["Ga", 0.3333, 0.6667, 0.4838], ["Ga", 0.3333, 0.1667, 0.4838], ["Ga", 0.5, 0.5, 0.4838], ["Ga", 0.6667, 0.8333, 0.4838], ["Ga", 0.5, 0.0, 0.4838], ["Ga", 0.6667, 0.3333, 0.4838], ["Ga", 0.8333, 0.6667, 0.4838], ["Ga", 0.8333, 0.1667, 0.4838], ["N", 0.1667, 0.6667, 0.4703], ["N", 0.3333, 1.0, 0.4703], ["N", 0.1667, 0.1667, 0.4703], ["N", 0.3333, 0.5, 0.4703], ["N", 0.5, 0.8333, 0.4703], ["N", 0.5, 0.3333, 0.4703], ["N", 0.6667, 0.6667, 0.4703], ["N", 0.8333, 1.0, 0.4703], ["N", 0.6667, 0.1667, 0.4703], ["N", 0.8333, 0.5, 0.4703], ["N", 0.0, 0.8333, 0.4703], ["N", 1.0, 0.3333, 0.4703], ["Ga", 0.1667, 0.6667, 0.4288], ["Ga", 0.3333, 1.0, 0.4288], ["Ga", 0.1667, 0.1667, 0.4288], ["Ga", 0.3333, 0.5, 0.4288], ["Ga", 0.5, 0.8333, 0.4288], ["Ga", 0.5, 0.3333, 0.4288], ["Ga", 0.6667, 0.6667, 0.4288], ["Ga", 0.8333, 1.0, 0.4288], ["Ga", 0.6667, 0.1667, 0.4288], ["Ga", 0.8333, 0.5, 0.4288], ["Ga", 0.0, 0.8333, 0.4288], ["Ga", 1.0, 0.3333, 0.4288], ["N", 0.0, 0.5, 0.4153], ["N", 0.1667, 0.8333, 0.4153], ["N", 0.0, 0.0, 0.4153], ["N", 0.1667, 0.3333, 0.4153], ["N", 0.3333, 0.6667, 0.4153], ["N", 0.3333, 0.1667, 0.4153], ["N", 0.5, 0.5, 0.4153], ["N", 0.6667, 0.8333, 0.4153], ["N", 0.5, 0.0, 0.4153], ["N", 0.6667, 0.3333, 0.4153], ["N", 0.8333, 0.6667, 0.4153], ["N", 0.8333, 0.1667, 0.4153], ["Ga", 0.0, 0.5, 0.3739], ["Ga", 0.1667, 0.8333, 0.3739], ["Ga", 0.0, 0.0, 0.3739], ["Ga", 0.1667, 0.3333, 0.3739], ["Ga", 0.3333, 0.6667, 0.3739], ["Ga", 0.3333, 0.1667, 0.3739], ["Ga", 0.5, 0.5, 0.3739], ["Ga", 0.6667, 0.8333, 0.3739], ["Ga", 0.5, 0.0, 0.3739], ["Ga", 0.6667, 0.3333, 0.3739], ["Ga", 0.8333, 0.6667, 0.3739], ["Ga", 0.8333, 0.1667, 0.3739], ["N", 0.1667, 0.6667, 0.3603], ["N", 0.3333, 1.0, 0.3603], ["N", 0.1667, 0.1667, 0.3603], ["N", 0.3333, 0.5, 0.3603], ["N", 0.5, 0.8333, 0.3603], ["N", 0.5, 0.3333, 0.3603], ["N", 0.6667, 0.6667, 0.3603], ["N", 0.8333, 1.0, 0.3603], ["N", 0.6667, 0.1667, 0.3603], ["N", 0.8333, 0.5, 0.3603], ["N", 0.0, 0.8333, 0.3603], ["N", 1.0, 0.3333, 0.3603], ["H", 0.3333, 1.0, 0.3388], ["H", 0.1667, 0.1667, 0.3388], ["H", 0.3333, 0.5, 0.3388], ["H", 0.5, 0.8333, 0.3388], ["H", 0.6667, 0.6667, 0.3388], ["H", 0.6667, 0.1667, 0.3388], ["H", 0.8333, 0.5, 0.3388], ["H", 0.0, 0.8333, 0.3388], ["H", 1.0, 0.3333, 0.3388], ["Ga", 0.9995, 0.4978, 0.0006], ["Ga", 0.1681, 0.8311, 0.9993], ["Ga", 0.0034, 0.9992, 0.0007], ["Ga", 0.1688, 0.3318, 0.0016], ["Ga", 0.3321, 0.666, 0.9996], ["Ga", 0.3319, 0.161, 0.9987], ["Ga", 0.5012, 0.4982, 0.9988], ["Ga", 0.6654, 0.8328, 0.0005], ["Ga", 0.5079, 0.0076, 0.9969], ["Ga", 0.67, 0.3338, 0.0011], ["Ga", 0.8351, 0.6684, 1.0], ["Ga", 0.8391, 0.1653, 0.0018], ["N", 0.1673, 0.666, 0.0135], ["N", 0.3375, 0.9993, 0.0123], ["N", 0.1688, 0.1647, 0.0137], ["N", 0.3375, 0.5015, 0.0135], ["N", 0.4994, 0.8359, 0.0121], ["N", 0.4986, 0.3301, 0.0124], ["N", 0.6654, 0.6647, 0.0133], ["N", 0.8351, 0.9956, 0.014], ["N", 0.6718, 0.1685, 0.0143], ["N", 0.8352, 0.5029, 0.0138], ["N", 0.0023, 0.8325, 0.0137], ["N", 0.004, 0.3332, 0.0148], ["Ga", 0.1669, 0.6669, 0.0547], ["Ga", 0.3345, 0.0, 0.054], ["Ga", 0.1671, 0.1662, 0.055], ["Ga", 0.3345, 0.5008, 0.0547], ["Ga", 0.4996, 0.8344, 0.0541], ["Ga", 0.4993, 0.3328, 0.0543], ["Ga", 0.6663, 0.6661, 0.0546], ["Ga", 0.8337, 0.9992, 0.0551], ["Ga", 0.6667, 0.1663, 0.055], ["Ga", 0.8339, 0.5008, 0.0549], ["Ga", 0.0004, 0.833, 0.0548], ["Ga", 0.0005, 0.3335, 0.0554], ["N", 0.0, 0.5, 0.0685], ["N", 0.1667, 0.8333, 0.0685], ["N", 0.0, 0.0, 0.0685], ["N", 0.1667, 0.3333, 0.0685], ["N", 0.3333, 0.6667, 0.0685], ["N", 0.3333, 0.1667, 0.0685], ["N", 0.5, 0.5, 0.0685], ["N", 0.6667, 0.8333, 0.0685], ["N", 0.5, 0.0, 0.0685], ["N", 0.6667, 0.3333, 0.0685], ["N", 0.8333, 0.6667, 0.0685], ["N", 0.8333, 0.1667, 0.0685], ["Ga", 0.0, 0.5, 0.1099], ["Ga", 0.1667, 0.8333, 0.1099], ["Ga", 0.0, 0.0, 0.1099], ["Ga", 0.1667, 0.3333, 0.1099], ["Ga", 0.3333, 0.6667, 0.1099], ["Ga", 0.3333, 0.1667, 0.1099], ["Ga", 0.5, 0.5, 0.1099], ["Ga", 0.6667, 0.8333, 0.1099], ["Ga", 0.5, 0.0, 0.1099], ["Ga", 0.6667, 0.3333, 0.1099], ["Ga", 0.8333, 0.6667, 0.1099], ["Ga", 0.8333, 0.1667, 0.1099], ["N", 0.1667, 0.6667, 0.1235], ["N", 0.3333, 1.0, 0.1235], ["N", 0.1667, 0.1667, 0.1235], ["N", 0.3333, 0.5, 0.1235], ["N", 0.5, 0.8333, 0.1235], ["N", 0.5, 0.3333, 0.1235], ["N", 0.6667, 0.6667, 0.1235], ["N", 0.8333, 1.0, 0.1235], ["N", 0.6667, 0.1667, 0.1235], ["N", 0.8333, 0.5, 0.1235], ["N", 0.0, 0.8333, 0.1235], ["N", 1.0, 0.3333, 0.1235], ["Ga", 0.1667, 0.6667, 0.1649], ["Ga", 0.3333, 1.0, 0.1649], ["Ga", 0.1667, 0.1667, 0.1649], ["Ga", 0.3333, 0.5, 0.1649], ["Ga", 0.5, 0.8333, 0.1649], ["Ga", 0.5, 0.3333, 0.1649], ["Ga", 0.6667, 0.6667, 0.1649], ["Ga", 0.8333, 1.0, 0.1649], ["Ga", 0.6667, 0.1667, 0.1649], ["Ga", 0.8333, 0.5, 0.1649], ["Ga", 0.0, 0.8333, 0.1649], ["Ga", 1.0, 0.3333, 0.1649], ["N", 0.0, 0.5, 0.1784], ["N", 0.1667, 0.8333, 0.1784], ["N", 0.0, 0.0, 0.1784], ["N", 0.1667, 0.3333, 0.1784], ["N", 0.3333, 0.6667, 0.1784], ["N", 0.3333, 0.1667, 0.1784], ["N", 0.5, 0.5, 0.1784], ["N", 0.6667, 0.8333, 0.1784], ["N", 0.5, 0.0, 0.1784], ["N", 0.6667, 0.3333, 0.1784], ["N", 0.8333, 0.6667, 0.1784], ["N", 0.8333, 0.1667, 0.1784], ["Ga", 0.0, 0.5, 0.2198], ["Ga", 0.1667, 0.8333, 0.2198], ["Ga", 0.0, 0.0, 0.2198], ["Ga", 0.1667, 0.3333, 0.2198], ["Ga", 0.3333, 0.6667, 0.2198], ["Ga", 0.3333, 0.1667, 0.2198], ["Ga", 0.5, 0.5, 0.2198], ["Ga", 0.6667, 0.8333, 0.2198], ["Ga", 0.5, 0.0, 0.2198], ["Ga", 0.6667, 0.3333, 0.2198], ["Ga", 0.8333, 0.6667, 0.2198], ["Ga", 0.8333, 0.1667, 0.2198], ["N", 0.1667, 0.6667, 0.2334], ["N", 0.3333, 1.0, 0.2334], ["N", 0.1667, 0.1667, 0.2334], ["N", 0.3333, 0.5, 0.2334], ["N", 0.5, 0.8333, 0.2334], ["N", 0.5, 0.3333, 0.2334], ["N", 0.6667, 0.6667, 0.2334], ["N", 0.8333, 1.0, 0.2334], ["N", 0.6667, 0.1667, 0.2334], ["N", 0.8333, 0.5, 0.2334], ["N", 0.0, 0.8333, 0.2334], ["N", 1.0, 0.3333, 0.2334], ["H", 0.3333, 1.0, 0.255], ["H", 0.1667, 0.1667, 0.255], ["H", 0.3333, 0.5, 0.255], ["H", 0.5, 0.8333, 0.255], ["H", 0.6667, 0.6667, 0.255], ["H", 0.6667, 0.1667, 0.255], ["H", 0.8333, 0.5, 0.255], ["H", 0.0, 0.8333, 0.255], ["H", 1.0, 0.3333, 0.255], ["O", 0.006, 0.9843, 0.9609], ["O", 0.8978, 0.105, 0.7926], ["O", 0.4061, 0.141, 0.6861], ["Tb", 0.9488, 0.2938, 0.8183], ["Hf", 0.0476, 0.9414, 0.822], ["Tb", 0.4857, 0.147, 0.8927], ["O", 0.6774, 0.4088, 0.6888], ["O", 0.097, 0.8259, 0.7335], ["Hf", 0.9377, 0.2951, 0.7182], ["O", 0.7664, 0.2084, 0.6872], ["O", 0.4675, 0.97, 0.8623], ["O", 0.2826, 0.9477, 0.9036], ["Hf", 0.1886, 0.5099, 0.7666], ["Hf", 0.0117, 0.1453, 0.8899], ["O", 0.9925, 0.014, 0.8568], ["O", 0.0338, 0.4852, 0.7408], ["O", 0.9534, 0.1276, 0.6763], ["Hf", 0.7341, 0.9134, 0.7267], ["O", 0.2775, 0.7205, 0.7572], ["O", 0.303, 0.1465, 0.9589], ["O", 0.0023, 0.3026, 0.915], ["O", 0.8017, 0.3875, 0.9091], ["O", 0.8226, 0.9851, 0.9027], ["O", 0.5345, 0.5395, 0.6971], ["Hf", 0.0649, 0.1642, 0.7661], ["O", 0.2207, 0.1407, 0.7425], ["O", 0.315, 0.4725, 0.9159], ["Hf", 0.8321, 0.8474, 0.9404], ["Hf", 0.7665, 0.0596, 0.6598], ["Hf", 0.7477, 0.6051, 0.7059], ["O", 0.5072, 0.5256, 0.6342], ["O", 0.9877, 0.9788, 0.632], ["O", 0.5519, 0.3115, 0.7475], ["Tb", 0.698, 0.4946, 0.9308], ["O", 0.1888, 0.338, 0.9626], ["O", 0.8471, 0.1567, 0.9635], ["Hf", 0.1594, 0.9693, 0.935], ["Hf", 0.3232, 0.9831, 0.6549], ["Hf", 0.1775, 0.4827, 0.6538], ["O", 0.7806, 0.768, 0.7357], ["O", 0.6916, 0.3444, 0.9623], ["O", 0.1653, 0.8402, 0.9608], ["Hf", 0.3332, 0.3197, 0.9349], ["Tb", 0.1303, 0.6655, 0.7105], ["Hf", 0.4296, 0.9039, 0.7689], ["O", 0.519, 0.9046, 0.8066], ["O", 0.0279, 0.4384, 0.685], ["O", 0.9404, 0.6482, 0.6857], ["O", 0.7245, 0.577, 0.8618], ["O", 0.6412, 0.9092, 0.6905], ["O", 0.1506, 0.3155, 0.6312], ["O", 0.0061, 0.4808, 0.9626], ["O", 0.7, 0.8273, 0.8546], ["Tb", 0.8367, 0.4155, 0.6567], ["Tb", 0.4896, 0.3518, 0.6605], ["O", 0.55, 0.0544, 0.9593], ["O", 0.7789, 0.7587, 0.6767], ["Hf", 0.7096, 0.4383, 0.8345], ["O", 0.4828, 0.9966, 0.6345], ["O", 0.215, 0.7142, 0.8497], ["O", 0.1234, 0.9857, 0.6796], ["O", 0.1508, 0.8436, 0.633], ["Tb", 0.5387, 0.7036, 0.6625], ["Tb", 0.5922, 0.1989, 0.7139], ["O", 0.1318, 0.329, 0.7333], ["Hf", 0.6451, 0.9529, 0.8783], ["Tb", 0.9326, 0.7399, 0.7666], ["Tb", 0.4926, 0.6673, 0.9324], ["Hf", 0.9575, 0.7983, 0.6566], ["O", 0.8801, 0.8535, 0.7988], ["O", 0.1093, 0.8189, 0.8], ["O", 0.9854, 0.7727, 0.8499], ["O", 0.6032, 0.9074, 0.7545], ["O", 0.7344, 0.2704, 0.8058], ["O", 0.7303, 0.0763, 0.8421], ["Hf", 0.7277, 0.2015, 0.9426], ["Tb", 0.7227, 0.9159, 0.8103], ["O", 0.1377, 0.5933, 0.9036], ["O", 0.6628, 0.8249, 0.961], ["O", 0.8229, 0.2065, 0.6308], ["O", 0.2764, 0.8611, 0.6886], ["O", 0.6414, 0.3337, 0.6323], ["O", 0.4943, 0.3273, 0.9131], ["Hf", 0.9677, 0.4229, 0.8872], ["O", 0.1779, 0.1592, 0.9098], ["O", 0.0099, 0.2879, 0.8624], ["O", 0.811, 0.5495, 0.7418], ["O", 0.3075, 0.1564, 0.6343], ["O", 0.8524, 0.5593, 0.7999], ["O", 0.0378, 0.5054, 0.6311], ["O", 0.901, 0.0963, 0.7344], ["O", 0.5015, 0.4863, 0.9585], ["Hf", 0.1243, 0.1471, 0.6577], ["O", 0.0892, 0.523, 0.802], ["O", 0.3353, 0.6478, 0.6343], ["O", 0.8215, 0.6811, 0.9608], ["O", 0.4295, 0.0691, 0.7943], ["O", 0.471, 0.7891, 0.8969], ["O", 0.7781, 0.272, 0.7437], ["Hf", 0.7277, 0.3907, 0.7704], ["O", 0.1639, 0.1069, 0.7973], ["Tb", 0.3867, 0.2296, 0.7799], ["Hf", 0.3371, 0.4538, 0.714], ["Hf", 0.2406, 0.0045, 0.7171], ["O", 0.6769, 0.8812, 0.6335], ["O", 0.2691, 0.314, 0.6804], ["Hf", 0.2939, 0.787, 0.886], ["O", 0.4112, 0.0199, 0.7376], ["O", 0.3063, 0.5853, 0.6906], ["O", 0.14, 0.3326, 0.7892], ["O", 0.656, 0.1068, 0.9038], ["O", 0.5802, 0.3944, 0.8007], ["O", 0.3716, 0.5239, 0.7528], ["O", 0.3196, 0.6437, 0.9602], ["Hf", 0.0505, 0.652, 0.8253], ["Hf", 0.5637, 0.0928, 0.826], ["O", 0.8557, 0.6417, 0.6306], ["Hf", 0.8327, 0.7785, 0.8748], ["Hf", 0.1512, 0.4751, 0.9408], ["O", 0.5678, 0.2486, 0.8515], ["O", 0.977, 0.8559, 0.9101], ["O", 0.9065, 0.4625, 0.8483], ["O", 0.6991, 0.6943, 0.9113]]}, "definitions": "The barrier for holes is the channel's valence edge less the insulator's, and that for electrons is the insulator's conduction edge less the channel's. By our own rule, the glass's valence edge passes over one filled level for every 20 anions, which in oxides usually puts it 0.2 to 0.7 eV under the highest, and with nitrogen can put it further. Its conduction edge passes over up to as many empty levels that are spread over fewer than ten atoms.", "run_times": ["r²SCAN and HSE06 on the channel's crystal in our DFT code (4 atoms): 11 s on 16 vCPUs (Intel Xeon).", "melt, quench and vibrations of the glass with PET-MAD, 6 runs (97 atoms): 1,595 to 2,672 s each on 4 vCPUs (AMD EPYC).", "r²SCAN relaxation of the glass in our DFT code, 6 runs (97 atoms): 107 to 1,004 s each on 16 vCPUs (AMD EPYC, Intel Xeon).", "levels of the glass in our DFT code, once with HSE06 and twice with dielectric-dependent PBE0, 6 runs (97 atoms): 552 to 1,578 s each on 16 vCPUs (AMD EPYC, Intel Xeon).", "melt and quench of the insulator on the channel with PET-MAD, 10 runs (291 atoms): 1,401 to 2,386 s each on 16 vCPUs (AMD EPYC).", "r²SCAN relaxation of the stack in our DFT code, 10 runs (381 atoms): 451 to 1,040 s each on 16 vCPUs (AMD EPYC, Intel Xeon)."]}